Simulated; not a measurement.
{"formula": "PtO2(O2)", "space_group": "C2/m", "property": "magnetic ordering temperature, exchange couplings and magnons", "method": {"name": "r²SCAN linear response, with a classical Monte Carlo", "program": "The DFT code and UppASD 6.0.2", "known_error": "Our tests had too few crystals with such spins to give its error."}, "notes": ["The spins are turned slightly, with all the electrons free to relax, and the energy is mapped on E = −Σ J e·e over pairs of unit vectors, so a positive J favours parallel spins.", "The response is on a k-mesh of 144 points, with 112 empty bands and a smearing of 0.05 eV.", "The Curie–Weiss temperature is much rougher than an ordering temperature, and can have the wrong sign where couplings compete.", "With the same couplings, quantum spins S would have mean-field and Curie–Weiss temperatures (S + 1)/S times as large as these classical ones.", "An element's sites are numbered as they come in the structure.", "The values leave out spin–orbit coupling.", "The remaining notes are on the crystal's structure and ground state.", "Where the moments lie on non-metals, the gap in r²SCAN+rVV10 can be far narrower than a hybrid functional's.", "r²SCAN+rVV10 can choose the wrong magnetic order, or give one to a crystal that really has none."], "caution": "Some of these results are doubtful; see the notes after them.", "values": {"neel_temperature_K": null}, "structure": {"cell": {"a": 5.393, "b": 3.108, "c": 8.549, "beta": 113.76}, "sites": [["Pt", "2a", 0, 0, 0], ["O", "4i", 0.0699, 0, 0.5751], ["O", "4i", 0.4098, 0, 0.12]], "relaxed_in": "r²SCAN+rVV10", "starting_structure": "a calculated one from the Alexandria database"}, "ground_state": {"method": "r²SCAN+rVV10", "program": "dft", "energy_above_hull_meV_per_atom": 56, "magnetic_order": "antiferromagnetic"}, "notes_on_the_results": {"notes": ["None of the figures below is given as a value, since its spins lie on molecules or small clusters, whose atoms turn together, and the model takes each atom for a spin of its own.", "In this calculation it is an insulator. Its spins are O1 0.98 μB, with what they induce around them.", "The chief couplings in meV, each with the first atom's number of such neighbours and how their spins lie: O1–O1 +947.0 (1 at 1.20 Å, parallel), −2.8 (2 at 3.11 Å, parallel), +1.1 (4 at 3.11 Å, opposed), −6.6 (1 at 3.14 Å, opposed), −0.5 (1 at 3.14 Å, parallel), −6.6 (1 at 3.33 Å, opposed), −4.8 (1 at 3.33 Å, opposed), −4.8 (1 at 3.52 Å, opposed), +2.3 (1 at 3.52 Å, parallel).", "All of one atom's couplings add up to: O1 +962 meV. In such a sum each counts as positive where it favours this order. The model fades them out between 7 and 14 Å, and each sum is of the faded ones, though the chief couplings are given whole. In the model, parallel spins lie 16 meV per spin above this order, with the structure held.", "This order isn't quite stable in the model, but cooling it in UppASD finds nothing that is lower by a thousandth of its energy.", "In a classical Monte Carlo (UppASD) it is disordered even at a twenty-fifth of the 3710 K of mean field, so no ordering temperature or magnons are given. Its couplings of over a twentieth of the strongest join the spins only into small groups. The Curie–Weiss temperature is +3580 K.", "The remaining notes are on the crystal's structure and ground state.", "In its magnetic order, a distortion strains the crystal by up to 1.1% and shifts atoms by up to 0.06 Å, which is averaged out in the structure that is given."]}, "run_times": {"this_property": ["r²SCAN single point (10 atoms, 120 k-points, spin-polarised, light settings): 8 s on 16 vCPUs (AMD EPYC).", "r²SCAN single point with exchange couplings (10 atoms, 144 k-points, spin-polarised): 4.8 min on 16 vCPUs (AMD EPYC).", "UppASD, classical Heisenberg Monte Carlo temperature scan with the model's ground state and spin waves (4 spins and 678 couplings per cell, supercells of some thousands of spins): 16 s on 16 vCPUs (AMD EPYC).", "Together these used 84 vCPU-minutes."]}}